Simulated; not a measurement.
{"formula": "Ag2ZnSnTe4", "space_group": "I-4", "property": "point defect", "of": {"defect": "Te vacancy"}, "method": {"name": "DD-RSH-CAM supercell at one k-point, with the atoms held where r²SCAN+rVV10 left them after a search in PBEsol, and corrected for its size", "program": "VASP 6.6.1, with our DFT code for the band gap and the permittivities, and pydefect 0.10.1 for the correction", "known_error": "Seven anion vacancies' levels were 0.2 eV from measured ones on average."}, "notes": ["Those differ slightly, which adds to the error of any difference between the runs, and can by itself fail a check.", "Charges from +2 to 0 were calculated, in a supercell of 48 atoms whose images lie 11.8 Å apart. There, at one mean-value k-point, away from Γ, VASP relaxed seven defect structures with PBEsol, and then, with r²SCAN+rVV10, the best at each charge that the defect held. A relaxation stops, often at its first step in the second functional, once it is predicted to gain under 4 meV more in the first or 8 meV in the second, and that gain is counted. One that runs out of steps may have up to 50 meV left. The size correction (after Kumagai and Oba) uses a static permittivity of 11.2 to 11.9 by axis, from our DFT code's perturbation theory with r²SCAN. That functional gives this crystal a direct gap of only 0.45 eV, so the permittivity is a rough one, from a coarse k-mesh that avoids the points of high symmetry.", "The remaining notes are on the crystal's structure and ground state.", "The ground state's two gaps alone don't show whether spin–orbit coupling has inverted the bands.", "r²SCAN+rVV10 puts Cu's and Ag's filled d levels too high, so such a compound's gap is typically 0.6 to 1.1 eV too narrow, and can close.", "With spin–orbit coupling a gap in r²SCAN+rVV10 is usually too narrow, unless the bands are inverted, so it needn't be nearer the real one than the gap without."], "caution": "Some of these results are doubtful; see the notes after them.", "values": {"host_band_gap_eV": 1.08, "stable_charges": [0], "further_charges_may_be_stable": true, "transition_levels": []}, "structure": {"cell": {"a": 6.388, "c": 12.38}, "sites": [["Ag", "2a", 0, 0, 0], ["Ag", "2c", 0, 0.5, 0.25], ["Zn", "2b", 0, 0, 0.5], ["Sn", "2d", 0, 0.5, 0.75], ["Te", "8g", 0.241, 0.2419, 0.3806]], "relaxed_in": "r²SCAN+rVV10", "starting_structure": "a calculated one, made by putting other elements into a structure from the Materials Project or the Crystallography Open Database and relaxing it with the learned potential PET-OMat"}, "ground_state": {"method": "r²SCAN+rVV10", "program": "our DFT code", "energy_above_hull_meV_per_atom": 18, "magnetic_order": "none"}, "notes_on_the_results": {"notes": ["VASP then ran DD-RSH-CAM on two of the defect's structures and on the perfect cell, with the atoms held. Those are the states that were stable in r²SCAN or might become so, and the hybrid hasn't tested any other charge. The valence-band top is the perfect cell's highest level, moved by r²SCAN's step from its k-point to the true top, and the gap of 1.1 eV is DD-RSH-CAM's by our DFT code. These values leave out spin–orbit coupling, which narrows the ground state's gap by 0.18 eV. DD-RSH-CAM's share of exact exchange falls from 100% at short range to 9% at long range, which is the inverse of the crystal's electronic permittivity, and is half way between at 0.4 Å.", "The defect is neutral at every Fermi level, with no level found in the gap. No positive state was found to be stable in the gap (though the crossing (+2/0) lies only 0.12 eV inside the valence band). No negative state was found to be stable in the gap.", "Counting from the valence-band top, the study from r²SCAN+rVV10's energies, in HSE06's gap of 0.9 eV, has no level in the gap.", "At a charge of 0, its nearest Zn (at first 2.63 Å away) moves about 0.65 Å outwards, its 2 nearest Ag (at first 2.77 Å away) move about 0.6 Å outwards, and its nearest Sn (at first 2.78 Å away) moves about 0.65 Å inwards.", "No run was made at a negative charge, since the search stops where PBEsol shows no level of the defect's own for more electrons, so such a state isn't ruled out."]}, "run_times": {"this_property": ["Our DFT code, r²SCAN DFPT permittivity and Born charges with their ground state (8 atoms, 144 k-points, further k-points of its own for the field's response): 7.0 min on 4 vCPUs (Intel Xeon 6975P-C).", "Our DFT code, RPA@r²SCAN dielectric matrix at one q-point with its ground state (8 atoms, 4 k-points, 1,054 empty bands, 150 eV screening cutoff): 31 s on 16 vCPUs (AMD EPYC).", "Our DFT code, DD-RSH-CAM single point (8 atoms, 75 k-points): 97 s on 16 vCPUs (AMD EPYC).", "Our DFT code, DD-RSH-CAM's screened stand-in single point with band energies (8 atoms, 75 k-points, bands at 1 k-point): 2.3 min on 16 vCPUs (AMD EPYC).", "Our DFT code, r²SCAN single point, 2 runs (8 atoms): 10 s (36 k-points) and 22 s (144 k-points) on 4 vCPUs.", "Our DFT code, r²SCAN single point with band energies, 2 runs (8 atoms, 5×5×5 k-mesh): 15 s (bands at 3 k-points) and 41 s (bands at 80 k-points) on 4 vCPUs.", "Our DFT code, HSE06 single point with band energies (8 atoms, 75 k-points, bands at 1 k-point): 80 s on 16 vCPUs (AMD EPYC).", "Our DFT code, HSE06 single point (8 atoms, 75 k-points): 65 s on 16 vCPUs (AMD EPYC).", "Our DFT code, r²SCAN single point with band energies (8 atoms, 75 k-points, bands at 4 k-points): 7 s on 4 vCPUs (Intel Xeon 6975P-C).", "Our DFT code, r²SCAN DFPT permittivity and Born charges with their ground state (8 atoms, 32 k-points): 1.8 min on 16 vCPUs (AMD EPYC).", "Our DFT code, r²SCAN DFPT Γ-point phonons with their ground state (8 atoms, 32 k-points): 62 min on 4 vCPUs (Intel Xeon Platinum 8488C).", "pydefect, finite-size charge corrections, 7 runs: 2 to 4 s each on 4 vCPUs (AMD EPYC), summing to 21 s.", "Its runs, timed or not, include those on the perfect crystal, and the semilocal search for the defect's structures."]}}